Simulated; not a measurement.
{"formula": "Cu2ScGaO4", "space_group": "P-3m1", "property": "Seebeck coefficient against doping and temperature", "of": {"carriers": "holes"}, "method": {"name": "Boltzmann equation at a constant relaxation time, on r²SCAN's bands with spin–orbit coupling", "program": "The DFT code and BoltzTraP2 26.3.1", "known_error": "In our only tests with gaps over 1 eV in r²SCAN, on three oxides and TiCoSb, whose gaps reach 2.2 eV, it fell short of all 14 measured coefficients, typically by a third. Our checks add no k-points between the lines that a note describes, so a value can occasionally be off by several times what they show, above all where many bands cross near an edge, as in a supercell."}, "notes": ["Each mass is that of one parabolic band with as many holes and the same conductivity or Seebeck coefficient.", "The values without an axis are for grains of all orientations side by side.", "While one sign of carrier conducts, the coefficient depends on how the relaxation time changes with energy, and not on its length. The second set of values has scattering in proportion to the density of states, which in doped crystals missed measurements by more, nearly always falling short, and sometimes had the wrong sign.", "Doping only moves the Fermi level in the static crystal's bands, which is crude at 10²¹ per cm³. Phonon drag and polarons are left out, and whether the crystal can be so doped or so heated isn't calculated.", "The remaining notes are on the crystal's structure and ground state.", "r²SCAN binds monovalent Cu in oxides too weakly against divalent Cu and the metal, by about 0.1 eV for each Cu atom in our test against measurement. So it makes Cu₂O unstable against CuO and Cu, though the real one is stable.", "r²SCAN puts Cu's and Ag's filled d levels too high, so such a compound's gap is typically 0.8 to 1.5 eV too narrow, and can close."], "caution": "Some of these results are doubtful; see the notes after them.", "structure": {"cell": {"a": 3.092, "c": 11.411}, "sites": [["Cu", "2d", "1/3", "2/3", 0.2538], ["Sc", "1a", 0, 0, 0], ["Ga", "1b", 0, 0, 0.5], ["O", "2d", "1/3", "2/3", 0.0937], ["O", "2d", "1/3", "2/3", 0.4154]], "relaxed_in": "r²SCAN", "starting_structure": "a calculated one from the Open Quantum Materials Database"}, "values": {"net_doping_per_cm3": [1e+18, 1e+19, 1e+20, 1e+21], "seebeck_coefficient_microvolt_per_K": {"300 K": [804, 605, 407, 210], "600 K": [860, 661, 463, 264], "900 K": [847, 684, 486, 287]}, "seebeck_coefficient_with_scattering_by_density_of_states_microvolt_per_K": {"300 K": [808, 610, 412, 220], "600 K": [892, 694, 495, 299], "900 K": [36, 708, 526, 327]}, "seebeck_coefficient_by_axis_microvolt_per_K": {"a": {"300 K": [810, 611, 413, 216], "600 K": [864, 666, 467, 268], "900 K": [857, 688, 489, 289]}, "c": {"300 K": [754, 556, 357, 156], "600 K": [805, 606, 408, 209], "900 K": [696, 634, 437, 238]}}, "conductivity_over_relaxation_time_1e18_per_ohm_m_s": {"300 K": [0.011, 0.11, 1.1, 11], "600 K": [0.011, 0.11, 1.1, 11], "900 K": [0.011, 0.1, 1.0, 10]}, "conductivity_over_relaxation_time_by_axis_1e18_per_ohm_m_s": {"a": {"300 K": [0.015, 0.15, 1.5, 15], "600 K": [0.015, 0.15, 1.5, 15], "900 K": [0.015, 0.15, 1.5, 15]}, "c": {"300 K": [0.0039, 0.039, 0.38, 3.3], "600 K": [0.0024, 0.024, 0.23, 2.1], "900 K": [0.002, 0.018, 0.18, 1.7]}}, "undoped_seebeck_coefficient_microvolt_per_K": {"900 K": -444}, "undoped_seebeck_coefficient_with_scattering_by_density_of_states_microvolt_per_K": {"900 K": -724}, "undoped_seebeck_coefficient_by_axis_microvolt_per_K": {"a": {"900 K": -383}, "c": {"900 K": -670}}, "undoped_conductivity_over_relaxation_time_1e18_per_ohm_m_s": {"900 K": 0.0038}, "undoped_conductivity_over_relaxation_time_by_axis_1e18_per_ohm_m_s": {"a": {"900 K": 0.0045}, "c": {"900 K": 0.0024}}, "undoped_carriers_of_each_sign_per_cm3": {"900 K": 6.5e+16}, "fermi_level_below_the_valence_band_top_eV": {"300 K": [-0.19, -0.13, -0.07, 0.0], "600 K": [-0.42, -0.3, -0.18, -0.05], "900 K": [-0.65, -0.47, -0.29, -0.11]}, "conductivity_mass_in_electron_masses": {"300 K": [2.5, 2.5, 2.5, 2.6], "600 K": [2.6, 2.6, 2.6, 2.7], "900 K": [2.7, 2.7, 2.7, 2.7]}, "seebeck_mass_in_electron_masses": {"300 K": [11, 11, 11, 10], "600 K": [8.5, 8.5, 8.5, 8.2], "900 K": [6.8, 6.8, 6.8, 6.6]}, "highest_power_factor_over_relaxation_time_1e10_W_per_m_K2_s": {"300 K": 48, "600 K": 74, "900 K": 86}, "doping_at_that_power_factor_per_cm3": {"300 K": 1e+21, "600 K": 1e+21, "900 K": 1e+21}, "seebeck_coefficient_at_that_power_factor_microvolt_per_K": {"300 K": 210, "600 K": 264, "900 K": 287}, "gap_of_these_bands_eV": 1.38}, "ground_state": {"method": "r²SCAN", "program": "dft", "energy_above_hull_meV_per_atom": 38, "magnetic_order": "none"}, "notes_on_the_results": {"notes": ["The undoped crystal's own electrons and holes change the coefficient by 10 μV/K or more up to 10¹⁸ per cm³ at 900 K, and the second set's often at heavier doping and lower temperature too. Those values hang on the gap, and on giving electrons and holes the same relaxation time. r²SCAN usually makes a gap too narrow. HSE06 gives these bands a gap of 2.50 eV.", "The bands have a gap of 1.38 eV, against a gap of 1.39 eV without spin–orbit coupling.", "Within 0.3 eV of their top, the valence bands have maxima at L (one valley) and at H (2 valleys, 0.01 eV lower). Valleys with a barrier of under 15 meV between them count as one. Where two bands cross, the interpolation can make the crossing look like a valley.", "The sums count the calculated bands' states within 1.2 eV of the band edges, with BoltzTraP2's limit on the Fermi function's argument (fd._FD_XMAX) set to 60. For the second set, our script finds the mean squared velocity at each energy in bins of 0.005 meV, on up to eight randomly shifted k-meshes.", "BoltzTraP2 interpolated the bands from 468 k-points that symmetry leaves distinct, and misses further points near the edges by about 1 meV. The crystal's lattice planes lie up to 11.4 Å apart, so each k-point near a band edge was put on a line of 16 across the zone, at right angles to those planes. As a check, the sums were repeated with lines of half as many, and with a Fourier series that is smoother from one line to the next, each time with other random shifts. That changes the given tables of Seebeck coefficients and conductivities by 2% or less, with a coefficient's size taken as at least 86 μV/K and at most 500.", "The undoped values hang on the gap, and the coefficient above all on the assumption that electrons and holes have the same relaxation time. At 900 K they hold only for a perfect crystal, since a real one's defects can outnumber so few carriers. At 300 and 600 K so few carriers cross the gap that they aren't given.", "The highest power factor is sought among the dopings of 10¹⁷ to 10²¹ per cm³ that give the coefficient the carriers' own sign, and leave the Fermi level within 0.5 eV of the gap. At 300, 600 and 900 K it is still rising at one of those limits."]}, "run_times": {"this_property": ["r²SCAN+SOC single point with band energies, 2 runs (8 atoms, 144 k-points): 7 s (bands at 160 k-points) and 15 s (bands at 69 k-points) on 16 vCPUs.", "r²SCAN+SOC single point with band energies, 2 runs (8 atoms, 144 k-points): 74 s (bands at 142 k-points) and 81 s (bands at 143 k-points) on 4 vCPUs (Intel Xeon).", "BoltzTraP2, band interpolation and Boltzmann transport, 3 runs (8 atoms, 8 bands): from 14 s (240 irreducible k-points) to 29 s (468 irreducible k-points) on 4 vCPUs (AMD EPYC), summing to 68 s.", "BoltzTraP2, band interpolation and search for valleys (8 atoms, 8 bands, 189 irreducible k-points): 3 s on 4 vCPUs (AMD EPYC).", "Together these used 21 vCPU-minutes."]}}